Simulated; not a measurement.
{"step": "HI* → H* + I*", "covered_by": "(Cp)*, 3 in the cell, or 1.9 a nm²", "abbreviations": {"Cp": "cyclopentadienyl, C5H5"}, "face": "Rh(111)", "about": "Part of a network of reactions for the thermal atomic layer deposition of Rh on itself. The slab was cut from the crystal at rev-vdW-DF2's lattice (a = 3.811 Å), and is 6.6 Å thick, with its lowest 50% of atoms held. In rev-vdW-DF2's tests of this slab with Cl, CO and an adatom, a finer k-mesh than the energies' moved an energy of adsorption by up to 0.01 eV (0.6%), a wider cell (where the site was the same) by 0.04 eV (2.1%), and more held layers by 0.06 eV (3.0%), where the percentages are of those energies' mean size. The clean slab has no moment in rev-vdW-DF2, but r²SCAN+rVV10 has a magnetic state that is 3 meV an atom lower, which isn't used.", "method": "Plane-wave PAW DFT in our DFT code. rev-vdW-DF2 made the structures and vibrations, from starts that learned potentials proposed, and r²SCAN+rVV10, optB88-vdW and RPBE are single points on those structures. optB88-vdW is close kin to rev-vdW-DF2, so their agreement shows little. RPBE has no dispersion, so it binds large fragments too weakly, to the slab and to each other. A star marks what is adsorbed. Energies are electronic, with no zero-point energy unless they say so. PET-MAD ran with D3 dispersion. The slab is Rh100, with its lowest 50 atoms held, in a cell of 1.57 nm² by 22.5 Å, with a dipole correction. Its k-mesh is 2×2 shifted for structures and 3×3 for energies, which are extrapolated from a Gaussian smearing of 0.2 eV. Each energy had a search for lower electronic states. rev-vdW-DF2's also tested for a magnet, and the other methods have spin only where it found one. In a bond or a structure the slab's atoms are marked (s) and the layer's (l), and z is from the slab's highest atom under the layer alone. Atoms count as bonded within 1.22 times the sum of their covalent radii plus 0.1 Å, and hollows of different stacking aren't told apart. Wavenumbers are with the slab held still, so by the reduced mass the stretch of a bond to one of its atoms is too low, by up to about half where that atom is much the lighter. The layer is held still too, so the stretch of a heavy atom's bond to one of its light atoms can be several times too low. The layer's copies are spectators, and whatever the equation names is added to them. Every structure has that same count, which stay whole on the slab but are arranged anew, and its energy is taken against the layer alone, as its own search arranged it, which needn't be the lowest way. What is added can squeeze the spectators into the rest of a small cell, which can cost more than on a wide face at this coverage. Only a metal atom that is added, bare or in a complex, may bond to spectators, and not if one of its ligands is their like. Any other bond to one counts as another species, and so as another step. Whether such a layer would form, or last at a process's temperature, isn't tested here. Each reactant and product is at its lowest found, in a cell of its own with the whole layer.", "the_layer_alone_in_rev-vdW-DF2": {"copies_by_their_bonds": {"C to 1 Rh (×5)": 3}}, "search": "The learned potential PET-MAD began 18 scans and 40 guesses with the bonds half made, tried tops in 80 further arrangements of the spectators, and refined the lowest. DFT tried 2 of its lowest paths, and a lower one may exist. Moves between sites, of the spectators too, are taken to be faster than the step.", "known_errors": ["Against 15 barriers of small molecules on Ru, Rh, Ir and NiAl, derived from measurements (three are those of functionals that match molecular beams, one of them RPBE), the mean absolute error was 0.41 eV (46% of the mean size) in rev-vdW-DF2, 0.50 (55%) in r²SCAN+rVV10, 0.35 (39%) in optB88-vdW and 0.16 (18%) in RPBE. On average rev-vdW-DF2 put the 7 from the gas 0.56 eV (77%) too low, the 5 splittings on the surface 0.29 eV (31%) too low and the 3 recombinations 0.28 eV (22%) too high. In rev-vdW-DF2, 29 differences between them of over 0.2 eV (0.87 on average) were 58% off, and 86% had the right sign. So rev-vdW-DF2 missed our pass mark (0.2 eV and 25%, with differences under 50% off and 85% right in sign). RPBE met it. Trends between faces are barely tested. No measured case had a halogen, a precursor or a large ligand, or was on Mo or a silicide.", "That check is of clean faces. Among spectators only two values were checked, water's binding among O on Ru and CO's barrier to burning among O on Rh (with 0.44 of a layer, against the measured 0.5), and the mean absolute error was 0.18 eV (20% of the mean size) in rev-vdW-DF2, 0.33 (37%) in r²SCAN+rVV10, 0.18 (21%) in optB88-vdW and 0.27 (30%) in RPBE. These are too few for a pass.", "A lower arrangement may exist. A fragment that is no step's reactant has seldom had such a start.", "Of 161 random states and tops on covered faces, a search twice as long from another seed found one lower by over 0.1 eV for 29 (18%), by 1.12 eV at most, and only a higher one for 25. It found one for 1 of the 2 that had none.", "In 14 random cases with no spin in the narrower cells, VASP's r²SCAN+rVV10 gave the saddles' heights over their two ends within 0.008 eV of this program's on average (1.0% of their mean size), and 0.04 eV at worst."], "outcome": "The top is a saddle that was converged on DFT's forces, with a negative curvature along its mode. DFT relaxations from its two sides gave the structures before and after it. Those could stop at 0.05 eV/Å, so either may be a shelf and no true minimum. The saddle's mode hardly changes the reacting I–H distance, so it's mainly another motion, such as a turn, a slide or an approach to the slab.", "top_above_the_reactants_eV": {"covered": {"rev-vdW-DF2": 0.04, "r²SCAN+rVV10": 0.03, "optB88-vdW": 0.04, "RPBE": 0.05, "range": "0.02 eV, of values near zero (0.01 eV without RPBE)"}}, "top_above_the_free_molecule_eV": {"covered": {"rev-vdW-DF2": -0.58, "r²SCAN+rVV10": -0.71, "optB88-vdW": -0.6, "RPBE": 0.19, "range": "0.90 eV, 173% of their mean size (0.13 eV without RPBE)", "signs": "differ, but only by RPBE's"}}, "top_above_the_products_eV": {"covered": {"rev-vdW-DF2": 2.12, "r²SCAN+rVV10": 2.36, "optB88-vdW": 2.03, "RPBE": 2.05, "range": "0.33 eV, 15% of their mean size (0.33 eV without RPBE)"}}, "reaction_energy_eV": {"covered": {"rev-vdW-DF2": -2.07, "r²SCAN+rVV10": -2.32, "optB88-vdW": -1.99, "RPBE": -2.0, "range": "0.33 eV, 16% of their mean size (0.33 eV without RPBE)", "signs": "agree"}, "clean": {"rev-vdW-DF2": -2.03, "r²SCAN+rVV10": -2.27, "optB88-vdW": -1.93, "RPBE": -1.83}}, "rates": {"about": "By transition-state theory, at kT/h over the highest in free energy of the top and the two sides, with no tunnelling, diffusion or count of equivalent paths. Where two fragments meet, a constant is per site, and is to be multiplied by both coverages. The adsorbate's atoms vibrate harmonically on a rigid slab, with imaginary modes and those under 50 cm⁻¹ raised to that, which understates the entropy of what is loosely bound. They leave out the layer's own vibrations and the entropy of its arrangements.", "°C": [200, 300, 400], "forward": {"rev-vdW-DF2_zero_point_change_to_the_top_eV": -0.01, "rev-vdW-DF2_prefactor_over_the_top_at_300_°C_per_s": "3.6e+12", "log10_rate_constant_per_s": {"rev-vdW-DF2": [12.2, 12.3, 12.3], "r²SCAN+rVV10": [12.3, 12.4, 12.4], "optB88-vdW": [12.2, 12.3, 12.4], "RPBE": [12.1, 12.2, 12.3], "range": [0.2, 0.2, 0.1], "range_without_RPBE": [0.1, 0.1, 0.1]}}, "backward": {"rev-vdW-DF2_zero_point_change_to_the_top_eV": -0.03, "rev-vdW-DF2_prefactor_over_the_top_at_300_°C_per_s": "2.7e+13", "log10_rate_constant_per_s": {"rev-vdW-DF2": [-8.8, -4.9, -2.1], "r²SCAN+rVV10": [-11.4, -7.0, -3.9], "optB88-vdW": [-7.9, -4.1, -1.4], "RPBE": [-8.1, -4.3, -1.6], "range": [3.5, 2.9, 2.5], "range_without_RPBE": [3.5, 2.9, 2.5]}}, "from_the_gas": {"about": "Of an ideal gas that is trapped at every collision, and then either leaves or takes this step, on 15 sites a nm². It assumes a free way to where the path begins, which may be a ready hole in the layer, so the real chance may be orders of magnitude lower.", "collisions_per_site_and_s_at_10_Pa": [7100.0, 6500.0, 6000.0], "log10_chance_per_collision_if_the_way_in_is_free": {"rev-vdW-DF2": [0.0, 0.0, 0.0], "r²SCAN+rVV10": [0.0, 0.0, 0.0], "optB88-vdW": [0.0, 0.0, 0.0], "RPBE": [-4.3, -3.8, -3.5], "range": [4.3, 3.8, 3.5], "range_without_RPBE": [0.0, 0.0, 0.0]}}}, "in_rev-vdW-DF2": {"apart": {"HI*": "I to 1 Rh", "H*": "H to 3 Rh", "I*": "I to 3 Rh"}, "along_the_path": {"before": {"eV_against_the_top_on_the_structures_mesh": -0.04, "parting_I1–H2_Å": 1.68, "bonded": "I to 1 Rh"}, "top": {"eV_against_the_top_on_the_structures_mesh": 0.0, "parting_I1–H2_Å": 1.67, "bonded": "I to 1 Rh"}, "after": {"eV_against_the_top_on_the_structures_mesh": -1.95, "parting_I1–H2_Å": 4.28, "bonded": "I to 3 Rh; H to 3 Rh"}}, "at_the_top": {"bonds_to_the_slab_Å": {"I1–Rh(s)": [2.63]}, "own_bonds_Å": {"I1–H2": 1.67}, "bader_charge_e": 0.12, "bader_charges_e": {"I1": 0.19, "H2": -0.06}, "work_function_eV": {"the_layer_alone": 4.02, "with_it": 3.88}, "wavenumbers_cm-1": "118i 19 65 93 184 1868", "to_the_nearest_spectators_Å": ["H2–H(l) 3.18", "I1–H(l) 3.76", "I1–H(l) 4.40"], "structure_Å": "I1 0.00 0.00 2.53; H2 0.48 1.60 2.63; Rh(s) -0.21 -0.01 -0.09; H(l) 3.12 3.35 2.38; H(l) 3.75 0.10 2.38; H(l) -2.91 3.30 2.41"}}, "notes": ["On the clean face's lowest proposed path DFT found no saddle, as it only falls towards the products, so there is no top to compare.", "Some of the clean face's values are from a cell of another width.", "In RPBE the reactant lies above the free molecule at this structure, so barriers and rates from that state mean little there."], "doubts": ["The barrier to getting through the layer from the gas has no estimate here, and may be what limits this step.", "Some of these results are doubtful; see the notes after them."], "notes_on_the_results": {"doubts": ["In rev-vdW-DF2 1 of 2 starts of HI* on the clean face didn't stay as they were. The lowest of those became H* + I*, 1.99 eV below the given state, which may be short-lived."]}, "run_times": ["a search for a fragment's layers with the learned potential PET-MAD (160 atoms): 1,438 s on 16 vCPUs (AMD EPYC).", "anneals by molecular dynamics, and relaxations with a learned potential, and not DFT (130 atoms): 100 s on one shared H100.", "relaxations with a learned potential, and not DFT (130 atoms): 1 s on one shared H100.", "rev-vdW-DF2 relaxation of a slab in our DFT code, 5 runs (130 atoms): 118 to 402 s each on 16 vCPUs (AMD EPYC, Intel Xeon).", "rev-vdW-DF2 single point on a slab in our DFT code, with a search for lower electronic states, 4 runs (130 to 132 atoms): 82 to 2,443 s each on 16 vCPUs (AMD EPYC, Intel Xeon).", "a search for a fragment's poses with the learned potential PET-MAD (102 atoms): 265 s on 16 vCPUs (Intel Xeon).", "a search for a step's saddles with the learned potential PET-MAD, 2 runs (102 to 132 atoms): 2,321 to 2,678 s each on 16 vCPUs (AMD EPYC, Intel Xeon).", "a search for a fragment's poses among spectators with the learned potential PET-MAD (132 atoms): 508 s on 16 vCPUs (AMD EPYC).", "rev-vdW-DF2 search for a saddle and its ends in our DFT code, with the learned potential PET-MAD choosing the steps (132 atoms): 1,207 s on 16 vCPUs (AMD EPYC).", "r²SCAN+rVV10 single point on a slab in our DFT code, with a search for lower electronic states, 2 runs (130 to 132 atoms): 442 to 544 s each on 16 vCPUs (AMD EPYC, Intel Xeon).", "optB88-vdW single point on a slab in our DFT code, with a search for lower electronic states, 2 runs (130 to 132 atoms): 140 to 169 s each on 16 vCPUs (AMD EPYC, Intel Xeon).", "RPBE single point on a slab in our DFT code, with a search for lower electronic states, 2 runs (130 to 132 atoms): 123 to 312 s each on 16 vCPUs (AMD EPYC, Intel Xeon).", "rev-vdW-DF2 force constants of an adsorbate by finite differences in our DFT code (132 atoms): 356 s on 16 vCPUs (AMD EPYC)."]}